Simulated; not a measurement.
{"formula": "LiPbPuCl6", "space_group": "P-31c", "property": "relaxed structure and formation energy", "method": {"name": "r²SCAN+rVV10", "program": "dft", "known_error": "On compounds of Pa to Cm in our tests, with or without rVV10, it missed over 50 measured formation enthalpies by 0.07 to 0.08 eV per atom and 147 volumes by 2.2% on average."}, "notes": ["A learned potential took the relaxation's first steps, and DFT finished it. No distortion of lower symmetry was looked for, except any that an order of spins or orbitals brings, so the crystal may be unstable against one.", "The values with spin–orbit coupling rest on a further run, with no atom moved and the spins started along c. All the others leave it out. With Pa to Cm we haven't tested the coupling's effect on the formation energy against measurement, and it can differ much between functionals and between programs.", "The hull is built from a list of measured and predicted phases of these elements, in the same method. Most of those were relaxed by a learned potential and then loosely by DFT, which in a few left the potential's cell as it was.", "In our tests the cohesive energies of Th to Cm missed by up to 1 eV per atom.", "Without spin–orbit coupling, which lowers free atoms of Tl, Pb, Bi and Po, the cohesive energy is too high.", "The density takes Pu's mass number as 244.", "The formation energy is relative to bcc Li, fcc Pb, distorted δ-Pu (not its usual form, antiferromagnetic in r²SCAN+rVV10, unlike the real metal) and Cl₂ molecules.", "Our list of phases has no other structure of this formula, so none was compared.", "A partly filled 5f shell has several states in r²SCAN, and a calculation can end in one that is up to 0.1 eV per atom above the lowest, with another gap and another ranking of the magnetic orders.", "The moments on plutonium are the spins alone, without the orbital moment, which opposes the spin and is usually as large or larger. The real moments on plutonium, and their order, may be quite different, or they may vanish. With five 5f electrons plutonium's real moment is about 1 μB at most, and with six it is zero, so a larger spin here doesn't mean a larger real moment.", "Plutonium has no stable isotope, so this crystal is radioactive.", "With spin–orbit coupling a gap in r²SCAN+rVV10 is usually too narrow, so it needn't be nearer the real one than the gap without.", "r²SCAN+rVV10 can choose the wrong magnetic order, or give one to a crystal that really has none."], "caution": "Some of these results are doubtful; see the notes after them.", "structure": {"cell": {"a": 6.773, "c": 12.339}, "sites": [["Li", "2c", "1/3", "2/3", 0.25], ["Pb", "2b", 0, 0, 0], ["Pu", "2d", "2/3", "1/3", 0.25], ["Cl", "12i", 0.0179, 0.363, 0.1304]], "relaxed_in": "r²SCAN+rVV10", "before_relaxation": {"source": "a calculated one from the Alexandria database", "space_group": "P-31c", "cell": {"a": 6.86, "c": 12.594}, "sites": [["Li", "2c", "1/3", "2/3", 0.25], ["Pb", "2b", 0, 0, 0], ["Pu", "2d", "2/3", "1/3", 0.25], ["Cl", "12i", 0.0125, 0.3578, 0.1329]]}}, "values": {"formation_energy_eV_per_atom": -2.019, "energy_above_hull_meV_per_atom": 59, "cohesive_energy_eV_per_atom": 3.83, "band_gap_eV": 1.09, "gap_is_direct": true, "least_direct_gap_eV": 1.09, "density_g_per_cm3": 4.55, "volume_Å3_per_atom": 27.23, "magnetic_order": "ferromagnetic", "kind_of_order_is_decided_in_this_method": false, "net_moment_μB_per_formula_unit": 5.0, "formation_energy_with_spin_orbit_eV_per_atom": -1.971, "band_gap_with_spin_orbit_eV": 0.91, "dimensions_of_bonding": 3, "is_polar": false, "nearest_neighbours_Å": {"Li–Cl": 2.56, "Pu–Cl": 2.72, "Pb–Cl": 2.89}, "neighbours": {"Li": "6 Cl at 2.56 Å [LiCl₆ octahedron]", "Pb": "6 Cl at 2.89 Å [PbCl₆ octahedron]", "Pu": "6 Cl at 2.72 Å [PuCl₆ octahedron, angles 82 to 93°]", "Cl": "1 Li at 2.56 Å, 1 Pu at 2.72 Å and 1 Pb at 2.89 Å"}, "shortest_distances_of_other_pairs_Å": {"Li–Pu": 3.91}, "lowest_mixture_of_other_formulas": [{"formula": "PuCl3", "space_group": "P6_3/m", "share_of_atoms": 0.444, "formation_energy_eV_per_atom": -2.514, "structure_is_from": "the Materials Project"}, {"formula": "PbCl2", "space_group": "Pnma", "share_of_atoms": 0.333, "formation_energy_eV_per_atom": -1.464, "structure_is_from": "the Materials Project"}, {"formula": "LiCl", "space_group": "Fm-3m", "share_of_atoms": 0.222, "formation_energy_eV_per_atom": -2.126, "structure_is_from": "the Materials Project"}], "energy_above_that_mixture_meV_per_atom": 59}, "notes_on_the_results": {"notes": ["The lowest orders that were compared lie within 1 meV per magnetic atom of each other, so in this method the crystal would order only below about 10 K, if at all, unless other pairs of spins couple more strongly.", "Through its 6 Cl, Li shares edges with 3 Pu, and corners with 6 Pb. Through its 6 Cl, Pb shares corners with 6 Li and 6 Pu. Through its 6 Cl, Pu shares edges with 3 Li, and corners with 6 Pb.", "The magnetic order is undecided, since the lowest states are too close to rank with confidence.", "A distortion to a lower symmetry strains the crystal by up to 0.6% and shifts atoms by up to 0.01 Å, which is averaged out in the structure that is given. Before that averaging, Pu has 6 Cl (4 at 2.71 and 2 at 2.74 Å).", "The band gap is direct, at M. Both edges of the gap belong to the majority spin. The valence bands are as high at L, to within 0.01 eV. r²SCAN puts the filled 5f levels of plutonium too high and the empty ones too low, so the real gap may be much wider than r²SCAN's, as it was by 1.5 to 2 eV in our tests of three dioxides.", "Spin–orbit coupling changes the gap by at most a third, and on average narrows the direct gaps by under a third of the least one, so the bands are taken not to be inverted by it."]}, "run_times": {"relaxation_and_ground_state": ["The learned potential PET-OMat, first guess at the structure, which DFT may not use (18 atoms): 7 s on 4 vCPUs (Intel Xeon).", "r²SCAN+rVV10 single point (18 atoms, 32 k-points, spin-polarised): 3.5 min on 4 vCPUs (Intel Xeon).", "r²SCAN+rVV10 single point, 24 runs (spin-polarised): from 26 s (18 atoms, 48 k-points, light settings) to 4.3 min (36 atoms, 54 k-points) on 16 vCPUs, summing to 39 min.", "r²SCAN+rVV10 relaxation, 3 runs (spin-polarised): from 1.8 min (18 atoms, 75 k-points, 6 steps) to 9.5 min (36 atoms, 12 k-points, 6 steps) on 16 vCPUs, summing to 16 min.", "r²SCAN+rVV10 single point with band energies, 3 runs (18 atoms, spin-polarised): from 61 s (18 k-points, bands at 14 k-points) to 3.6 min (96 k-points, bands at 57 k-points) on 16 vCPUs (Intel Xeon), summing to 7.8 min.", "r²SCAN+rVV10+SOC single point with band energies, 2 runs (18 atoms, 18 k-points): 8.2 min (bands at 14 k-points) and 27 min (with a search for the band edges over many further k-points) on 16 vCPUs (Intel Xeon).", "Together these used 26 vCPU-hours."]}}